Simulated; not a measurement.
{"formula": "BaSn3S6", "space_group": "P2_1/m", "property": "effective masses", "method": {"name": "r²SCAN+rVV10 without spin–orbit coupling or phonons, as the bare bands' conductivity masses, averaged over each edge's carriers at 300 K", "program": "The DFT code and BoltzTraP2 26.3.1", "known_error": "In our tests against HSE06 with spin–orbit coupling, r²SCAN's mean masses were 8% off for the electrons of 12 semiconductors and 13% off for the holes of nine, which were mostly too light."}, "notes": ["A carrier's mass is the harmonic mean over directions.", "The distance to the next band is the least at one k-point, among the states within 0.1 eV of the edge.", "Coordinates of k are in the reciprocal axes of the conventional cell."], "caution": "The crystal's structure or ground state is in some doubt; see the notes after the results.", "structure": {"cell": {"a": 11.617, "b": 3.894, "c": 11.729, "beta": 112.77}, "sites": [["Ba", "2e", 0.1353, 0.25, 0.3906], ["Sn", "2e", 0.2324, 0.25, 0.7704], ["Sn", "2e", 0.471, 0.25, 0.3415], ["Sn", "2e", 0.8558, 0.25, 0.9909], ["S", "2e", 0.0384, 0.25, 0.8111], ["S", "2e", 0.2573, 0.25, 0.1775], ["S", "2e", 0.4464, 0.25, 0.7447], ["S", "2e", 0.6306, 0.25, 0.5591], ["S", "2e", 0.6751, 0.25, 0.0732], ["S", "2e", 0.8547, 0.25, 0.3921]], "relaxed_in": "r²SCAN+rVV10", "starting_structure": "a calculated one from the Alexandria database"}, "values": {"electron_mass_mₑ": 0.7, "electron_masses_by_direction_mₑ": {"along b": 0.38, "at 8° from c": 0.89, "at 8° from the normal to the bc plane": 2.1}, "electron_density_of_states_mass_mₑ": 0.89, "effective_density_of_conduction_states_at_300_K_per_cm3": 2.1e+19, "conduction_bottom_at": "zone-boundary point k = (0.5, 0, 0)", "distance_to_the_next_conduction_band_eV": 0.17, "hole_mass_mₑ": 2.4, "hole_masses_by_direction_mₑ": {"along b": 1.2, "at 5° from c": 2.5, "at 5° from the normal to the bc plane": 16}, "hole_density_of_states_mass_mₑ": 5.2, "effective_density_of_valence_states_at_300_K_per_cm3": 3e+20, "valence_top_at": "near k = (0.49, 0.27, −0.04)", "distance_to_the_next_valence_band_eV": 0.0}, "ground_state": {"method": "r²SCAN+rVV10", "program": "dft", "energy_above_hull_meV_per_atom": 64, "magnetic_order": "none"}, "notes_on_the_results": {"notes": ["The remaining notes are on the crystal's structure and ground state.", "At its size, the gap in r²SCAN+rVV10 is typically 20 to 40% too narrow, by our tests, and can be under half the real one."]}, "run_times": {"this_property": ["r²SCAN+rVV10 single point with band energies, 7 runs (20 atoms, 48 k-points): from 9 s (bands at 1 k-point) to 40 s (bands at 320 k-points) on 16 vCPUs, summing to 3.0 min.", "BoltzTraP2, band interpolation and Boltzmann transport (20 atoms, 5 bands, 617 irreducible k-points): 16 s on 4 vCPUs (Intel Xeon).", "Together these used 50 vCPU-minutes."]}}